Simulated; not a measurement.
{"formula": "CsCoAmSe3", "space_group": "Cmcm", "property": "orbital make-up of the electronic states", "method": {"name": "r²SCAN+rVV10, with Löwdin's projections of the states", "program": "our DFT code", "known_error": "In our tests on 61 crystals, our DFT code and VASP agreed within 0.05 eV on a centre and 1 point on a share nine times in ten, but another choice of orbitals often changes a share by 10 to 60% of itself, and typically moves a centre by 0.1 eV, or by 0.3 for an early metal's d and 0.7 for a metal's p."}, "notes": ["Our DFT code projects the states on free atoms' orbitals, made orthogonal by Löwdin's method, and our own script averages over energy, so counts and shares are approximate.", "A shell's centre is the mean energy of the middle 80% of its filled states, over all its element's atoms, and its marks are the means around their 10% and 90% points. Its count includes its share of the bonds, so a formally empty shell has one too.", "Energies are from the Fermi level, and states are counted down to −12 eV, or −17 for Cs 5p, Am 6d and Se 4p. A shell may have gaps between its marks, so its centre is a mean and needn't be a level. Weight in a distant band can pull a mark far out, and the centre too.", "In reality the 5f states of Am are much changed by spin–orbit coupling and by correlation, which are left out, so their figures are only a rough guide.", "Densities of states are of both spins, and are converged to about 5%, except beside narrow peaks and in dips. Those at the Fermi level are averaged over about 0.1 eV, so beside a steep edge they take in its tail.", "The empty d shell of Cs isn't projected on, though those of Ca, Sr and Ba are. So the other atoms' figures take in part of that weight, and can read up to about a fifth higher than they would beside one of those three.", "The rest of the states lies in shells that aren't named, such as most elements' outer s, or in no orbital, as between the atoms. Most metals' empty p shells aren't projected on, so their neighbours' counts and shares take in part of that weight.", "The d shell of Am is wide enough to take in part of the neighbours' states, so its weight in the filled states and at the Fermi level can be too high.", "These states are calculated without spin–orbit coupling, which would split Cs 5p and Se 4p.", "The remaining notes are on the crystal's structure and ground state.", "Nearly all the compounds of Am from which the hull is built are copies of like elements' compounds, so a missing competing phase is likelier than usual.", "A partly filled 5f shell has several states in r²SCAN, and a calculation can end in one that is up to 0.1 eV per atom above the lowest, with another gap and another ranking of the magnetic orders. In our tests against measurement, r²SCAN bound trivalent americium too weakly, by about 0.8 eV for each Am atom, and tetravalent by 0.4. So it can make americium divalent where it really isn't.", "The ground state's moments on americium are the spins alone, without the orbital moments that spin–orbit coupling brings. In trivalent americium, the usual kind, the orbital moment cancels the spin, so americium may really have no moment.", "r²SCAN puts the filled 5f levels of americium too high and the empty ones too low, which can close a gap.", "Without a U, r²SCAN+rVV10 can turn an insulating sulfide or selenide with moments into a metal, as r²SCAN did GaV₄S₈ in our tests, though most such metals had no gap in HSE06 either.", "r²SCAN+rVV10 can give a metal moments that are too large, or that the real one lacks, and can choose the wrong order."], "caution": "The crystal's structure or ground state is in some doubt; see the notes after the results.", "values": {"filled_shells": {"Cs 5p": {"electrons_per_atom": 6.0, "centre_eV": -8.58, "lower_mark_eV": -8.9, "upper_mark_eV": -8.4}, "Co 3d": {"electrons_per_atom": 7.5, "centre_eV": -2.72, "lower_mark_eV": -4.4, "upper_mark_eV": -0.8}, "Am 6d": {"electrons_per_atom": 2.1, "centre_eV": null, "lower_mark_eV": null, "upper_mark_eV": -1.4}, "Am 5f": {"electrons_per_atom": 6.4, "centre_eV": -0.81, "lower_mark_eV": -1.8, "upper_mark_eV": -0.4}, "Se 4p": {"electrons_per_atom": 4.7, "centre_eV": -2.54, "lower_mark_eV": -4.2, "upper_mark_eV": -1.1}}, "states_at_the_fermi_level_per_eV_per_atom": 0.41, "mean_states_per_eV_per_atom_in_ranges_from_the_fermi_level": {"−1.5 to 0 eV": 1.21, "−0.3 to 0 eV": 0.37, "0 to 0.3 eV": 0.43, "0 to 1.5 eV": 0.39}, "shares_at_the_fermi_level_percent": {"Am 5f": 53, "Co 3d": 23, "Se 4p": 17, "Am 6d": 5, "the rest": 3}, "states_at_the_fermi_level_per_eV_per_atom_of_its_element": {"Co 3d": 0.57, "Am 6d": 0.12, "Am 5f": 1.32, "Se 4p": 0.14}}, "structure": {"cell": {"a": 4.152, "b": 15.706, "c": 10.975}, "sites": [["Cs", "4c", 0, 0.2616, 0.25], ["Co", "4c", 0, 0.5353, 0.25], ["Am", "4a", 0, 0, 0], ["Se", "4c", 0, 0.946, 0.25], ["Se", "8f", 0, 0.3818, 0.5658]], "relaxed_in": "r²SCAN+rVV10", "starting_structure": "a guess, made by putting other elements into another crystal's structure, with its cell estimated from like compounds, by learned potentials and a fit to DFT's volumes"}, "ground_state": {"method": "r²SCAN+rVV10", "program": "our DFT code", "energy_above_hull_meV_per_atom": 0, "magnetic_order": "antiferromagnetic", "kind_of_order_is_decided_in_this_method": false}, "notes_on_the_results": {"notes": ["Part of Am 6d lies far down, among the s bands, which pull its lower mark down to −12.7 eV, and can pull its centre too, which comes out at −4.63 eV, so neither is given as a value.", "Within 1.5 eV of the Fermi level the density of states, per eV and atom and averaged over about 0.1 eV, is highest (2.52) at −0.90 eV. It stays above half of that from −1.18 to −0.53 eV. Within 1.5 eV of the Fermi level it is lowest (0.16) at +0.55 eV.", "The remaining notes are on the crystal's structure and ground state.", "The magnetic order is undecided, since the lowest states are too close to rank with confidence.", "Spin–orbit coupling takes the ground state's density of states at the Fermi level from 0.41 to 0.52 per eV per atom."]}, "run_times": {"this_property": ["Our DFT code, r²SCAN+rVV10 single point with density of states (24 atoms, 108 k-points, 480-point k-mesh for the density of states, spin-polarised): 21 min on 16 vCPUs (Intel Xeon)."]}}